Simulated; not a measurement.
{"formula": "In12Ga4Ir2O15", "space_group": "Pnn2", "property": "point defect", "of": {"defect": "Ga vacancy", "site": ["Ga", "4c", 0.224, 0.751, 0.4931]}, "method": {"name": "r²SCAN supercell at one k-point, searched from several starting structures in PBEsol, corrected for its size, and set against HSE06's band edges", "program": "VASP 6.6.1, with our DFT code for the band edges and the permittivity, and pydefect 0.10.1 for the correction", "known_error": "This sort of defect wasn't checked systematically, but donors' levels deeper than 0.1 eV were 0.4 eV from measured ones on average, and anion vacancies' 0.6 eV, and localised holes were up to 0.8 eV too deep; formation energies were 0.5 eV off for Schottky and Frenkel pairs, nearly all in halides, and a like calculation of neutral oxygen vacancies was 0.8 eV off."}, "notes": ["Charges from +1 to −3 were calculated, in a supercell of 132 atoms whose images lie 10.1 Å apart. There, at one mean-value k-point, away from Γ, VASP relaxed 35 defect structures with PBEsol, and then, with r²SCAN, the best at each charge that the defect held. A relaxation stops, often at its first step in the second functional, once it is predicted to gain under 4 meV more in the first or 8 meV in the second, and that gain is counted. One that runs out of steps may have up to 50 meV left. The size correction (after Kumagai and Oba) uses a static permittivity taken as 22 to 46 by axis. In our DFT code's perturbation theory with r²SCAN a polar vibration is imaginary, at 144i cm⁻¹, so the crystal has no static permittivity of its own, and that vibration is taken as real and very soft. Of two sites it is on the one that is lowest at a charge of −3, by 0.87 eV in PBEsol. Its other charges were started only there, and on another site its levels may differ.", "At a charge of −1 or above, the vacancy's holes can bond the anions around it in many ways. So further starting structures brought those anions together, or moved one towards the empty site. The most promising new structures, if any, were also relaxed in r²SCAN, and count where it finds them clearly lower. A still lower one isn't ruled out.", "The remaining notes are on the crystal's structure and ground state.", "The gap of an oxide of Zn, Cd, In or tetravalent Sn in r²SCAN is often half the real one."], "caution": "Some of these results are doubtful; see the notes after them.", "structure": {"cell": {"a": 6.834, "b": 19.623, "c": 7.488}, "sites": [["In", "2a", 0, 0, 0], ["In", "2b", 0, 0.5, 0.4584], ["In", "4c", 0.0248, 0.1341, 0.2451], ["In", "4c", 0.0246, 0.3783, 0.7654], ["In", "4c", 0.0363, 0.1264, 0.7491], ["In", "4c", 0.0424, 0.3684, 0.2227], ["In", "4c", 0.2329, 0.7569, 0.9957], ["Ga", "4c", 0.224, 0.751, 0.4931], ["Ga", "4c", 0.2434, 0.5142, 1.0191], ["Ir", "4c", 0.2315, 0.8922, 0.9971], ["O", "2a", 0, 0, 0.5779], ["O", "4c", 0.0042, 0.8108, 0.5001], ["O", "4c", 0.0421, 0.3011, 0.9892], ["O", "4c", 0.1126, 0.4349, 0.9991], ["O", "4c", 0.2037, 0.5647, 0.2314], ["O", "4c", 0.2222, 0.7046, 0.2784], ["O", "4c", 0.2295, 0.7049, 0.7072], ["O", "4c", 0.2451, 0.5716, 0.8237]], "relaxed_in": "r²SCAN", "starting_structure": "a calculated one from the Materials Project"}, "values": {"host_band_gap_eV": 2.39, "stable_charges": [0, -1, -2, -3], "further_charges_may_be_stable": true, "transition_levels": [{"charges": "0/-1", "above_valence_band_eV": null, "below_conduction_band_eV": null}, {"charges": "-1/-2", "above_valence_band_eV": 0.4, "below_conduction_band_eV": 1.99}, {"charges": "-2/-3", "above_valence_band_eV": 0.6, "below_conduction_band_eV": 1.79, "kind": "hole localised at the defect"}], "formation_energy_with_fermi_level_at_valence_band_top_eV": {"0": null, "-1": 5.95, "-2": 6.36, "-3": 6.96}, "formation_energy_with_fermi_level_in_mid_gap_eV": 3.37, "growth_for_these_energies": {"favours_the_defect": "most", "chemical_potentials_from_elements_at_0_K_eV": {"Ga": -1.04}, "in_equilibrium_with": ["elemental Ir", "solid In₂O₃ from the Materials Project", "solid IrIn₂ from Alexandria"]}, "opposite_growth": {"chemical_potentials_from_elements_at_0_K_eV": {"Ga": -0.54}, "in_equilibrium_with": ["elemental In", "solid Ga₂O₃ from the Materials Project", "solid Ir₂In₉ (structure by analogy)"], "adds_to_formation_energy_eV": 0.5}, "unpaired_electrons": {"-1": 0, "-2": 1, "-3": 0}}, "ground_state": {"method": "r²SCAN", "program": "our DFT code", "energy_above_hull_meV_per_atom": 0, "magnetic_order": "none"}, "notes_on_the_results": {"notes": ["By its imaginary polar vibration the perfect crystal would distort at 0 K, and these numbers are for the undistorted form.", "Aligned by the mean electrostatic potential, HSE06's valence-band top lies 0.29 eV below r²SCAN's, and its conduction-band bottom 0.27 eV above r²SCAN's, whose gap is 1.83 eV with the supercell's settings. These values leave out spin–orbit coupling, which hardly changes the ground state's gap. Unless it is said below, a deep level stays put while those edges move, so its depth changes by that edge's shift.", "The level (0/−1) isn't settled: at a charge of 0, its hole might trap itself in so polar a crystal, and no distortion that would trap it was calculated. At the level (−2/−3) the hole is localised on and around one Ir (one with 17 O neighbours). Its energy is taken from the orbital that it empties, in the distorted cell with that orbital filled, since r²SCAN would spread it out, and moves with the valence-band top from r²SCAN to HSE06. In our tests holes that spread this far over their neighbours came out 0.2 to 0.3 eV too deep in a cell of the usual size. It isn't known whether the defect can turn positive.", "At a charge of −3, its 4 nearest O (at first 1.84 to 1.91 Å away) move about 0.35 Å outwards. At a charge of −1, one O atom nearby moves 2.1 Å, and then has 3 In at 2.15 to 2.49 Å and 1 Ir at 2.32 Å. At a charge of −2 the defect has the localised hole. 18% of its orbital is on one Ir, with 10% on one In nearby. The Ir's 17 bonds to O, of 3.94 to 4.31 Å, change by between −0.14 and +0.08 Å.", "The following capture's numbers are only for information, and aren't settled, since the carrier is loosely trapped, and in GaN such a one's emission came out 0.8 eV too low. At a charge of −2 the defect can capture an electron from the conduction-band bottom, which frees 1.79 eV. The atoms then move, by 4.3 amu^½ Å in mass-weighted distance, and give 0.40 eV to phonons, so the emission peaks at 1.39 eV. Of that relaxation, 0.11 eV is the correction for the cell's size, mostly for the ions' polarisation beyond it. The motion and its forces are only those within the cell. By the forces that set off that motion, the phonons' mean energy is 36 meV, and so the Huang–Rhys factor is 11. That makes the band 0.28 eV wide at half its height in the cold, and 0.37 eV at 300 K. The two states' parabolas cross 1.2 eV up, which is the classical barrier to capture without light. Any error in HSE06's gap passes into these energies.", "These further numbers aren't settled. States at a charge of +1 and 0 aren't counted, since this method can't put a further, loosely held hole on the same footing as the trapped first one. If they are counted, then by r²SCAN's own states, at +1, 0, −1 and −3, without the trapped one, (+1/0) lies 0.21 eV above the valence-band top, and (0/−1) lies 0.41 eV above the valence-band top. A carrier in a wide orbital is counted from its band edge there, and moves with it from r²SCAN to HSE06. The energy of so spread a hole depends on the cell. At its one k-point, the perfect crystal's highest filled level lies 0.08 eV below the valence-band top.", "Whether the perfect crystal traps a hole as deeply isn't known.", "These numbers aren't settled, and are only for information. With the Fermi level at the valence-band top, the formation energy came out at 5.93 eV or less at a charge of 0. A bound isn't a run's energy, but that of the next charge with a weakly bound carrier added.", "O₂ is taken as no richer than at 1000 K and 1 bar, and all else is at 0 K. With the Fermi level less than 0.07 eV below the conduction-band bottom its energy is below zero, so it would form until it had pushed the Fermi level back.", "The charge −2 is stable by only 0.10 eV, which is within this method's error, so it may not be stable at all. Only the nearest neighbours are listed, so longer bonds may be left out."]}, "run_times": {"this_property": ["Our DFT code, r²SCAN single point (66 atoms, 12 k-points): 16 s on 16 vCPUs (AMD EPYC).", "Our DFT code, HSE06 single point with band energies (66 atoms, 9 k-points, bands at 2 k-points): 9.2 min on 32 vCPUs (AMD EPYC).", "Our DFT code, r²SCAN single point with band energies (66 atoms, 18 k-points, bands at 4 k-points): 41 s on 16 vCPUs (Intel Xeon).", "Our DFT code, r²SCAN DFPT Γ-point phonons, permittivity and Born charges with their ground state (66 atoms, 18 k-points, further k-points of its own for the field's response): 26 min on 16 vCPUs (AMD EPYC).", "pydefect, finite-size charge corrections, 42 runs: 2 to 15 s each on 4 vCPUs, summing to 2.5 min.", "Its runs, timed or not, include those on the perfect crystal, and any on an element, but not those behind its hull of competing phases."]}}